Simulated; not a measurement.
{"formula": "Nb2NiTe6", "space_group": "C2/m", "property": "band gap", "method": {"name": "HSE06, without phonons or spin–orbit coupling, but for the values that name the coupling", "program": "dft", "known_error": "In our tests HSE06 closed several narrow gaps, of up to 0.3 eV, and an optical one of 0.75 eV. A zero can also be false where the real crystal has a lower symmetry."}, "notes": ["The calculation keeps the crystal's symmetry, so it could miss a gap that needs orbitals or charges to order, or atoms to pair."], "values": {"band_gap_eV": 0.0, "band_gap_with_spin_orbit_eV": 0.0}, "structure": {"cell": {"a": 13.74, "b": 3.591, "c": 11.188, "beta": 118.6}, "sites": [["Ni", "2a", 0, 0, 0], ["Nb", "4i", 0.3296, 0, 0.7187], ["Te", "4i", -0.0043, 0, 0.2224], ["Te", "4i", 0.2068, 0, 0.1154], ["Te", "4i", 0.3385, 0, 0.461]], "relaxed_in": "r²SCAN+rVV10", "starting_structure": "a guess, made by putting other elements into a structure that a learned potential had relaxed, and scaling its cell"}, "ground_state": {"method": "r²SCAN+rVV10", "program": "dft", "energy_above_hull_meV_per_atom": 45, "band_gap_eV": 0.0, "band_gap_with_spin_orbit_eV": 0.0, "magnetic_order": "none"}, "notes_on_the_results": {"notes": ["The valence and conduction bands overlap, by at least 0.67 eV.", "When HSE06 is made self-consistent with spin–orbit coupling, any gap is still under 0.05 eV."]}, "run_times": {"this_property": ["HSE06 single point with band energies (9 atoms, 81 k-points, bands at 10 k-points): 41 s on 16 vCPUs (AMD EPYC).", "HSE06 single point (9 atoms, 81 k-points): 32 s on 16 vCPUs (AMD EPYC).", "HSE06+SOC single point with band energies (9 atoms, 81 k-points, bands at 3 k-points): 3.6 min on 32 vCPUs (AMD EPYC).", "Together these used 2.2 vCPU-hours."]}}